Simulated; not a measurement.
{"formula": "Ag4SiP8", "space_group": "I4_1/a", "property": "band gap under pressure", "method": {"name": "r²SCAN, from cells of slightly less and more volume with the shape and atoms relaxed, at 0 K", "program": "dft", "known_error": "In our tests of r²SCAN on nine mostly stiff crystals without moments, the gap's dE/d ln V was on average 1.0 eV from the measured one and its dE/dP 7 meV per GPa, though a soft crystal's error per GPa can be many times that."}, "notes": ["The remaining notes are on the crystal's structure and ground state.", "The gap in r²SCAN is typically 20 to 30% too narrow, by our tests."], "caution": "Some of these results are doubtful; see the notes after them.", "structure": {"origin_choice": 2, "cell": {"a": 12.703, "c": 6.106}, "sites": [["Ag", "16f", 0.0182, 0.057, 0.6987], ["Si", "4a", 0, 0.25, 0.125], ["P", "16f", 0.084, 0.1347, 0.3469], ["P", "16f", 0.1624, 0.4732, 0.0861]], "relaxed_in": "r²SCAN", "starting_structure": "a guess, made by putting other elements into another crystal's structure, and relaxing or resizing it with learned potentials"}, "values": {"gap_slope_with_pressure_meV_per_GPa": 11.4, "gap_slope_with_log_volume_eV": -0.91, "least_direct_gap_slope_with_log_volume_eV": -1.37, "hydrostatic_bulk_modulus_GPa": 80.0}, "ground_state": {"method": "r²SCAN", "program": "dft", "energy_above_hull_meV_per_atom": 7, "band_gap_eV": 1.24, "magnetic_order": "none"}, "notes_on_the_results": {"notes": ["With 2% less and more volume (steps of 0.02 in ln V), and the shape and atoms relaxed, the pressure changes by +1.67 and −1.53 GPa, which is a bulk modulus of 80.0 GPa. Each 1% of volume changes a by 0.40% and c by 0.19%.", "The r²SCAN gap changes by +17 meV when squeezed and by −20 meV when stretched, so dE/d ln V is −0.91 eV and dE/dP is 11.4 meV per GPa.", "The least direct gap changes by +24 meV when squeezed and by −31 meV when stretched, so its dE/d ln V is −1.37 eV and its dE/dP is 17.2 meV per GPa.", "A slope of under 1 eV in the volume is within the method's error, so even its sign is unsure."]}, "run_times": {"this_property": ["r²SCAN relaxation in a fixed cell, 5 runs (26 atoms, 81 k-points): from 11 s (1 step) to 32 s (7 steps) on 16 vCPUs (AMD EPYC), summing to 1.8 min.", "r²SCAN single point with band energies, 3 runs (26 atoms, 24 k-points, bands at 38 k-points): 14 to 18 s each on 16 vCPUs (AMD EPYC), summing to 47 s.", "Together these used 41 vCPU-minutes."]}}